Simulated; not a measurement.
{"formula": "La2Ni4ZnSi3", "space_group": "P-4m2", "property": "Bader charges", "method": {"name": "r²SCAN, with Bader's analysis of the density", "program": "our DFT code", "known_error": "In our tests on over 100 crystals, our DFT code's and VASP's mean charges of an element differed by 0.01 e in the median, and by about 0.3 e at most, in perchlorates, where our DFT code's match a calculation with all the electrons."}, "notes": ["Sites are numbered by element in the order of the structure's list, and are given only where an element's atoms differ by 0.05 e or more.", "A Bader charge is not an oxidation state: in a salt it's usually smaller, and in an alloy it also counts how the atoms share the space.", "Our own script averages the atoms' charges, and gives any maximum of the density on a bond between two like atoms of a non-metal or metalloid to those atoms.", "Electrons between the atoms, as in an electride, count as an atom's unless the density has a maximum there."], "structure": {"cell": {"a": 4.121, "c": 9.591}, "sites": [["La", "2g", 0, 0.5, 0.2486], ["Ni", "1a", 0, 0, 0], ["Ni", "1b", 0.5, 0.5, 0], ["Ni", "2g", 0, 0.5, 0.6294], ["Zn", "1c", 0.5, 0.5, 0.5], ["Si", "1d", 0, 0, 0.5], ["Si", "2g", 0, 0.5, 0.8794]], "relaxed_in": "r²SCAN", "starting_structure": "a calculated one from the Alexandria database"}, "values": {"mean_charges_e": {"La": 1.52, "Ni": -0.59, "Zn": 0.07, "Si": -0.26}, "charges_of_unlike_sites_e": {"Ni1": -0.49, "Ni2": -0.51, "Ni3": -0.67, "Si1": -0.31, "Si2": -0.23}, "mean_basin_volumes_Å3": {"La": 20.0, "Ni": 14.9, "Zn": 13.7, "Si": 16.6}}, "ground_state": {"method": "r²SCAN", "program": "our DFT code", "energy_above_hull_meV_per_atom": 6, "magnetic_order": "none"}, "run_times": {"this_property": ["Our DFT code, r²SCAN single point with Bader charges (10 atoms, 576 k-points): 51 s on 4 vCPUs (AMD EPYC)."]}}